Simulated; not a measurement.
{"formula": "CuAlTeSe", "space_group": "I2_12_12_1", "property": "piezoelectric response", "method": {"name": "r²SCAN, from the Berry phases and stresses of strained cells, the Born charges and the vibrations at Γ, at 0 K", "program": "dft", "known_error": "In our tests of r²SCAN on three crystals like wurtzite, d₃₃ was 2 to 20% from the measured one, and a soft crystal's coefficients, or those whose electrons' and atoms' parts largely cancel, can be much further off."}, "notes": ["The coefficients are the independent ones of one domain, in Voigt's notation, with x along a and y in the plane of a and b. e is for a held strain, and d for a free crystal.", "The values leave out spin–orbit coupling.", "The remaining notes are on the crystal's structure and ground state.", "r²SCAN puts Cu's and Ag's filled d levels too high, so such a compound's gap is typically 0.6 to 1.1 eV too narrow, and can close.", "With spin–orbit coupling a gap in r²SCAN is usually too narrow, so it needn't be nearer the real one than the gap without."], "caution": "Some of these results are doubtful; see the notes after them.", "values": {"largest_longitudinal_e_C_per_m2": 0.01, "largest_longitudinal_d_pC_per_N": 0.1, "largest_shear_d_pC_per_N": 0.6, "size_of_hydrostatic_d_pC_per_N": 0.0, "largest_longitudinal_g_mV_m_per_N": 1.4, "largest_thickness_coupling_k2_percent": 0.0, "largest_shear_thickness_coupling_k2_percent": 0.0, "largest_clamped_film_e31f_C_per_m2": 0.02, "largest_harvesting_figure_GPa": 0.0, "e_C_per_m2": {"e14": -0.01, "e25": 0.0, "e36": -0.02}, "d_pC_per_N": {"d14": -0.1, "d25": 0.1, "d36": -0.6}, "elastic_constants_GPa": {"C11": 84.1, "C12": 48.7, "C13": 50.6, "C22": 88.5, "C23": 51.0, "C33": 87.0, "C44": 38.6, "C55": 39.2, "C66": 39.0}}, "structure": {"cell": {"a": 5.835, "b": 5.831, "c": 11.495}, "sites": [["Cu", "4c", 0, 0.25, 0.1362], ["Al", "4c", 0, 0.25, 0.6341], ["Te", "4b", 0.25, 0.0091, 0], ["Se", "4a", 0.7447, 0, 0.25]], "relaxed_in": "r²SCAN", "starting_structure": "a calculated one from the Open Quantum Materials Database"}, "ground_state": {"method": "r²SCAN", "program": "dft", "energy_above_hull_meV_per_atom": 26, "magnetic_order": "none"}, "notes_on_the_results": {"notes": ["The longitudinal e is largest in size along (x, y, z) = (0.58, 0.58, 0.58), at −0.01 C/m². Of that, −0.65 comes from the electrons with the atoms held, and +0.64 from the atoms' shifts.", "A plate's most nearly longitudinal thickness vibration has a coupling k² of under 0.1%, however the plate is cut. A shear thickness vibration's k² is under 0.1% in any cut.", "In a film that its substrate holds in the plane, the transverse coefficient e₃₁,f, which is the charge on its faces for a stretch in the plane, is up to 0.02 C/m² in size, with the film's normal along c. The harvesting figure e₃₁,f²/ε is under 0.1 GPa.", "In size, the largest longitudinal d is 0.1 pC/N, along (x, y, z) = (0.58, 0.58, 0.58). The largest voltage coefficient g of a plate with electrodes on its faces, which is d over the free crystal's permittivity, both along its normal, is 1.4 mV m/N, along (x, y, z) = (0.58, 0.58, 0.57). The largest shear coefficient of any cut is 0.6 pC/N in size, with the field along c, and the shear in the plane normal to the field. The crystal isn't polar, so an equal pressure on all sides gives no polarisation.", "No total e here reaches 0.1 C/m², and two programs' values can differ by 0.02 C/m², so e and the figures that follow from it are rough."]}, "run_times": {"this_property": ["r²SCAN DFPT Γ-point phonons, permittivity and Born charges with their ground state (8 atoms, 128 k-points, further k-points of its own for the field's response): 75 s on 16 vCPUs (AMD EPYC).", "r²SCAN single point with Berry-phase polarisation, 7 runs (8 atoms, 6×6×6 k-mesh): 56 to 79 s each on 4 vCPUs (AMD EPYC), summing to 8.5 min.", "Together these used 54 vCPU-minutes."]}}